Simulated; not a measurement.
{"material": "amorphous Sc₀.₉Y₀.₁O₁.₅ on GaN", "family": "amorphous insulators on GaN and silicon carbide", "design": {"channel": "GaN", "host": "Sc", "guest": "Y", "share": 0.1, "nitrogen": 0}, "what": "one cell of amorphous Sc₀.₉Y₀.₁O₁.₅", "formula": "Sc38Y4O63", "method": "Quenched from the melt with the learned potential PET-MAD, which also gave the vibrations, and relaxed with its cell in r²SCAN (our DFT code). The gap with vibrations is from one snapshot, so its difference from the gap at rest is noisy. A gap is at Γ. It passes over one filled level for every 20 anions, and up to as many empty ones that are spread over fewer than ten atoms. Our DFT code is version 0.2.0, and VASP is version 6.6.1, in our patched build r10. PET-MAD gives forces in two ways, as the gradient of its energy and by a quicker direct prediction, which needn't agree with it. This cell was quenched with the gradient, and the glasses in the method's own check against measurements with the direct forces. The optical permittivity is from r²SCAN in VASP.", "check_against_measurements": {"summary": "Barriers for holes were compared with 18 photoemission values from three groups, mostly of simple oxides on GaN. A change of insulator within one group's values was 0.63 eV off, against 1.03 eV for predicting no change, but among the metal oxides alone it was hardly better than predicting no change. Barriers for electrons failed the same check (1.6 eV off, no better than no change), and oxynitrides, the interface's own dipole and the other properties are unchecked.", "properties": {"barrier for holes": {"bar": "missed, with an error in a change of 0.63 eV, where 0.5 was allowed and predicting no change gives 1.03", "least_change_taken_as_resolved": "0.65 eV"}}, "failed": {"barrier for electrons": "an error in a change of 1.63 eV, against a bar of 0.50 and 1.60 for predicting no change"}}, "known_limit": "Against 12 measured cases on GaN and SiC, ten of this method's conduction edges were within about 0.8 eV, as often high as low. MgO's was about 3 eV too low, and that of an oxide of Al and Ti 1.5 eV too high. So a change in the barrier for electrons between insulators was no better than predicting none.", "caveats": ["By our own rule, a cell is partly crystallised if its cations' strongest Bragg peak is over half a perfect crystal's. Glassy ones have 0.15 to 0.4 of it, and some lie between.", "The hybrid's gaps of these glasses can miss those of real films by about 2 eV either way. Silica's is 9.9 eV against a measured 8.9 (Afanas'ev and Stesmans, 2000), and MgO's barriers on GaN are 2.3 eV for holes and 0.1 for electrons, against a measured 1.2 and 2.8 (Supardan and colleagues, 2019)."], "quench_ps": 13.8, "partly_crystallised": false, "density_g_cm3": 3.841, "optical_permittivity_zz": 4.22, "gap_ev": {"r2scan": 4.304, "hse06": 5.522, "dielectric_dependent_pbe0": 6.156, "dielectric_dependent_pbe0_with_vibrations": 5.703}, "cations": {"Sc": {"anions_around": 5.737, "median_bond_angstrom": 2.106}, "Y": {"anions_around": 7.25, "median_bond_angstrom": 2.331}}, "largest_force_left_ev_angstrom": 0.015, "structure_from_learned_potential": {"lattice_angstrom": [[11.004, 0.0, 0.0], [0.0, 11.004, 0.0], [0.0, 0.0, 11.004]], "sites_fractional": [["O", 0.8233, 0.7858, 0.176], ["Y", 0.9283, 0.38, 0.7633], ["O", 0.8241, 0.4497, 0.2577], ["O", 0.4816, 0.0645, 0.2907], ["O", 0.9162, 0.5713, 0.0303], ["O", 0.0036, 0.8976, 0.3683], ["Sc", 0.7884, 0.4514, 0.0665], ["Sc", 0.0413, 0.2772, 0.1269], ["Sc", 0.7321, 0.4317, 0.5487], ["Sc", 0.3594, 0.7879, 0.2084], ["Sc", 0.1571, 0.9401, 0.4841], ["Sc", 0.0954, 0.7386, 0.3076], ["Sc", 0.8539, 0.9434, 0.2587], ["O", 0.553, 0.1766, 0.7266], ["O", 0.1005, 0.0813, 0.8629], ["O", 0.0451, 0.5576, 0.7212], ["Sc", 0.69, 0.8914, 0.8091], ["O", 0.8569, 0.2746, 0.092], ["O", 0.2348, 0.5749, 0.9303], ["Sc", 0.2917, 0.4424, 0.294], ["O", 0.7823, 0.0048, 0.6665], ["O", 0.7681, 0.2958, 0.6692], ["Sc", 0.3145, 0.7111, 0.4703], ["Sc", 0.9681, 0.6186, 0.5669], ["O", 0.448, 0.4399, 0.4109], ["O", 0.3166, 0.1035, 0.7926], ["O", 0.729, 0.8559, 0.4063], ["O", 0.5107, 0.9495, 0.7497], ["O", 0.876, 0.2041, 0.8585], ["Sc", 0.1784, 0.2586, 0.5253], ["Sc", 0.416, 0.4302, 0.604], ["Sc", 0.5919, 0.7345, 0.0372], ["O", 0.4204, 0.1077, 0.0591], ["Sc", 0.4408, 0.7947, 0.6886], ["O", 0.7318, 0.0634, 0.1829], ["O", 0.4924, 0.7867, 0.4948], ["O", 0.68, 0.5802, 0.4128], ["O", 0.3566, 0.613, 0.6201], ["Sc", 0.2375, 0.7603, 0.9773], ["O", 0.1907, 0.1071, 0.4273], ["Y", 0.2832, 0.0756, 0.2443], ["O", 0.5343, 0.6191, 0.8998], ["Sc", 0.191, 0.944, 0.7616], ["Sc", 0.4098, 0.525, 0.9805], ["O", 0.8163, 0.085, 0.4297], ["Y", 0.9151, 0.7869, 0.0009], ["O", 0.5348, 0.8426, 0.2118], ["Sc", 0.7002, 0.1484, 0.5782], ["O", 0.5481, 0.0698, 0.505], ["O", 0.9671, 0.6241, 0.3583], ["Sc", 0.4875, 0.2313, 0.3914], ["O", 0.6021, 0.3089, 0.2178], ["O", 0.8423, 0.9616, 0.8933], ["Sc", 0.5644, 0.0132, 0.1297], ["O", 0.3682, 0.2466, 0.545], ["O", 0.109, 0.7059, 0.117], ["O", 0.1217, 0.4371, 0.1898], ["O", 0.0917, 0.8517, 0.9077], ["O", 0.584, 0.9171, 0.9713], ["O", 0.7419, 0.7358, 0.9112], ["Sc", 0.4185, 0.0838, 0.6333], ["O", 0.6607, 0.5843, 0.1436], ["O", 0.7514, 0.4398, 0.884], ["O", 0.2906, 0.7811, 0.7996], ["O", 0.6582, 0.289, 0.4488], ["O", 0.303, 0.9263, 0.6062], ["Sc", 0.2196, 0.5759, 0.7448], ["Sc", 0.5749, 0.4792, 0.2789], ["Sc", 0.6267, 0.3121, 0.8194], ["Sc", 0.8053, 0.1177, 0.0037], ["O", 0.2791, 0.4026, 0.7295], ["O", 0.1374, 0.7292, 0.5026], ["Sc", 0.6812, 0.5944, 0.7974], ["Sc", 0.0007, 0.4319, 0.3544], ["O", 0.8677, 0.7673, 0.575], ["Sc", 0.4657, 0.2816, 0.1011], ["O", 0.9203, 0.4356, 0.5185], ["Sc", 0.882, 0.9362, 0.5233], ["O", 0.6331, 0.1683, 0.9634], ["O", 0.3498, 0.2653, 0.2626], ["O", 0.987, 0.2603, 0.3013], ["Sc", 0.11, 0.0011, 0.0266], ["Y", 0.7878, 0.2362, 0.2915], ["O", 0.6224, 0.7489, 0.7004], ["Sc", 0.189, 0.2527, 0.8257], ["O", 0.2858, 0.6397, 0.3068], ["O", 0.0462, 0.9697, 0.6351], ["O", 0.7902, 0.5718, 0.6513], ["O", 0.4234, 0.4666, 0.1553], ["O", 0.3995, 0.7038, 0.0577], ["O", 0.2706, 0.8736, 0.3486], ["Sc", 0.4861, 0.0782, 0.8845], ["O", 0.0812, 0.3598, 0.9408], ["O", 0.1738, 0.4129, 0.436], ["O", 0.1614, 0.1517, 0.1092], ["Sc", 0.7986, 0.634, 0.2758], ["Sc", 0.0897, 0.5295, 0.038], ["Sc", 0.9372, 0.066, 0.7703], ["O", 0.0765, 0.252, 0.6833], ["O", 0.471, 0.356, 0.9343], ["O", 0.9515, 0.9864, 0.1059], ["Sc", 0.5587, 0.9219, 0.3918], ["O", 0.26, 0.9093, 0.1004], ["O", 0.5763, 0.4499, 0.6831], ["Sc", 0.6939, 0.719, 0.536]]}, "structure_after_r2scan": {"lattice_angstrom": [[10.96, 0.038, 0.184], [0.038, 11.007, 0.071], [0.184, 0.071, 11.012]], "sites_fractional": [["O", 0.8212, 0.7881, 0.177], ["Y", 0.927, 0.3818, 0.752], ["O", 0.8245, 0.446, 0.2588], ["O", 0.4809, 0.0645, 0.2909], ["O", 0.913, 0.5747, 0.0377], ["O", 0.0072, 0.8978, 0.3672], ["Sc", 0.7884, 0.4498, 0.0645], ["Sc", 0.0433, 0.2786, 0.1241], ["Sc", 0.7305, 0.4318, 0.5468], ["Sc", 0.3615, 0.7904, 0.2073], ["Sc", 0.1604, 0.9389, 0.4846], ["Sc", 0.0971, 0.7377, 0.3072], ["Sc", 0.8535, 0.9429, 0.2612], ["O", 0.5532, 0.176, 0.73], ["O", 0.0929, 0.0815, 0.8617], ["O", 0.0444, 0.5578, 0.7192], ["Sc", 0.6901, 0.892, 0.807], ["O", 0.8585, 0.2737, 0.0917], ["O", 0.2361, 0.5755, 0.9323], ["Sc", 0.2916, 0.4425, 0.2919], ["O", 0.7814, 0.0067, 0.6674], ["O", 0.7677, 0.2936, 0.6648], ["Sc", 0.3165, 0.7048, 0.4681], ["Sc", 0.97, 0.6193, 0.564], ["O", 0.4435, 0.4415, 0.4107], ["O", 0.3146, 0.1029, 0.8001], ["O", 0.7292, 0.8594, 0.408], ["O", 0.5083, 0.9494, 0.7513], ["O", 0.8668, 0.2088, 0.8556], ["Sc", 0.1778, 0.2566, 0.5236], ["Sc", 0.417, 0.4277, 0.6065], ["Sc", 0.5937, 0.7338, 0.038], ["O", 0.4185, 0.1071, 0.0634], ["Sc", 0.4397, 0.7968, 0.6857], ["O", 0.7313, 0.0627, 0.1861], ["O", 0.4909, 0.7855, 0.4961], ["O", 0.6802, 0.5803, 0.4113], ["O", 0.3561, 0.609, 0.6201], ["Sc", 0.239, 0.7603, 0.9797], ["O", 0.1901, 0.1065, 0.4262], ["Y", 0.2831, 0.0775, 0.2408], ["O", 0.5388, 0.6187, 0.9035], ["Sc", 0.1862, 0.9437, 0.7624], ["Sc", 0.4108, 0.5247, 0.982], ["O", 0.8164, 0.0852, 0.4302], ["Y", 0.9142, 0.7906, 0.0003], ["O", 0.5367, 0.8426, 0.2109], ["Sc", 0.6979, 0.1483, 0.5763], ["O", 0.5471, 0.07, 0.5045], ["O", 0.9677, 0.6222, 0.3577], ["Sc", 0.4856, 0.2288, 0.3902], ["O", 0.6041, 0.3084, 0.2185], ["O", 0.8404, 0.9643, 0.893], ["Sc", 0.5668, 0.0148, 0.1286], ["O", 0.366, 0.2457, 0.5469], ["O", 0.1063, 0.7052, 0.1174], ["O", 0.1242, 0.4366, 0.1888], ["O", 0.0932, 0.8528, 0.9108], ["O", 0.5836, 0.9176, 0.9704], ["O", 0.745, 0.7365, 0.9077], ["Sc", 0.4179, 0.0849, 0.6384], ["O", 0.6629, 0.5838, 0.1439], ["O", 0.7545, 0.4411, 0.8825], ["O", 0.2884, 0.7784, 0.7978], ["O", 0.6546, 0.2913, 0.4488], ["O", 0.3033, 0.9316, 0.6085], ["Sc", 0.2185, 0.5756, 0.7473], ["Sc", 0.5764, 0.4776, 0.2808], ["Sc", 0.6327, 0.3095, 0.8198], ["Sc", 0.806, 0.1187, 0.0052], ["O", 0.2776, 0.4009, 0.7339], ["O", 0.1384, 0.7283, 0.5021], ["Sc", 0.6847, 0.5963, 0.7972], ["Sc", 0.0002, 0.4288, 0.3538], ["O", 0.8677, 0.7681, 0.5735], ["Sc", 0.4728, 0.2809, 0.0996], ["O", 0.9232, 0.433, 0.5222], ["Sc", 0.8837, 0.9371, 0.524], ["O", 0.6295, 0.169, 0.9727], ["O", 0.3504, 0.2652, 0.2628], ["O", 0.9874, 0.2586, 0.3001], ["Sc", 0.1109, 0.0028, 0.0265], ["Y", 0.7882, 0.2345, 0.2905], ["O", 0.6216, 0.7497, 0.7], ["Sc", 0.1855, 0.2522, 0.828], ["O", 0.2842, 0.6403, 0.3043], ["O", 0.0447, 0.9687, 0.6358], ["O", 0.7895, 0.5715, 0.6456], ["O", 0.4284, 0.4655, 0.1547], ["O", 0.4002, 0.7042, 0.0575], ["O", 0.2785, 0.8741, 0.3518], ["Sc", 0.4827, 0.0771, 0.8871], ["O", 0.0801, 0.3615, 0.9432], ["O", 0.1711, 0.4117, 0.4343], ["O", 0.1649, 0.1534, 0.1027], ["Sc", 0.8018, 0.6301, 0.2705], ["Sc", 0.0881, 0.5314, 0.0402], ["Sc", 0.9335, 0.0714, 0.7671], ["O", 0.0759, 0.2496, 0.6837], ["O", 0.4745, 0.3571, 0.9332], ["O", 0.9501, 0.989, 0.1048], ["Sc", 0.5567, 0.9221, 0.3912], ["O", 0.2574, 0.9077, 0.1026], ["O", 0.5776, 0.4479, 0.6829], ["Sc", 0.6947, 0.719, 0.534]]}, "run_times": ["r²SCAN and HSE06 on the channel's crystal in our DFT code (4 atoms): 11 s on 16 vCPUs (Intel Xeon).", "melt and quench of the insulator on the channel with PET-MAD, 10 runs (287 atoms): 735 to 1,824 s each on 16 vCPUs (AMD EPYC, Intel Xeon).", "r²SCAN relaxation of the stack in our DFT code, 10 runs (377 atoms): 282 to 968 s each on 16 vCPUs (AMD EPYC, Intel Xeon).", "melt, quench and vibrations of the glass with PET-MAD, on its energy's gradient, 6 runs (105 atoms): 3,135 to 3,228 s each on 4 vCPUs (AMD EPYC).", "r²SCAN relaxation of the glass in our DFT code, 6 runs (105 atoms): 88 to 279 s each on 16 vCPUs (AMD EPYC, Intel Xeon).", "levels of the glass in our DFT code, once with HSE06 and twice with dielectric-dependent PBE0, 6 runs (105 atoms): 255 to 567 s each on 16 vCPUs (AMD EPYC, Intel Xeon)."]}